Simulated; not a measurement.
{"formula": "GdOsB4", "space_group": "Pbam", "property": "Mössbauer parameters", "of": {"nucleus": "155Gd"}, "method": {"name": "r²SCAN", "program": "dft", "known_error": "In our tests its isomer shifts missed 17 measured ones by 0.02 mm/s on average, of a range of 0.7."}, "notes": ["The parameters are for atoms at rest. Velocities are for the γ ray of 86.5 keV. The coupling is eQVzz, for the ground level's tabulated quadrupole moment Q of +1270 mb (Stone, IAEA, INDC(NDS)-0833, 2021).", "The isomer shift is against a source in SmPd₃, from the density at the nucleus by a straight line that is fitted to the measured shifts of 17 sites. Thirteen of those sites are in closely related silicides, and none is in an oxide. In our tests on three metals, Vzz was 0.4 to 1.6 times the measured one.", "Spin–orbit coupling is left out, which can move the gradients at and beside Gd and Os. In our tests it moved some heavy elements' by next to nothing, and Bi's in Bi₂Se₃ by over half.", "The gradients are those of the magnetic state, whose order, uneven filling of the orbitals or slight distortion can give a site a gradient or an asymmetry that the structure's symmetry forbids.", "The remaining notes are on the crystal's structure and ground state.", "r²SCAN can choose the wrong magnetic order in a metal."], "caution": "The crystal's structure or ground state is in some doubt; see the notes after the results.", "values": {"sites": {"Gd": {"isomer_shift_mm_per_s": 0.55, "quadrupole_coupling_mm_per_s": 3.21, "Vzz_1e21_V_per_m2": 7.3, "asymmetry": 0.29, "Vzz_axis": "along c"}}}, "structure": {"cell": {"a": 5.985, "b": 11.583, "c": 3.581}, "sites": [["Gd", "4g", 0.1276, 0.1501, 0], ["Os", "4g", 0.1398, 0.407, 0], ["B", "4h", 0.0254, 0.6904, 0.5], ["B", "4h", 0.1118, 0.5462, 0.5], ["B", "4h", 0.1378, 0.9697, 0.5], ["B", "4h", 0.2131, 0.8149, 0.5]], "relaxed_in": "r²SCAN", "starting_structure": "a calculated one from the Materials Project"}, "ground_state": {"method": "r²SCAN", "program": "dft", "energy_above_hull_meV_per_atom": 0, "magnetic_order": "antiferromagnetic", "kind_of_order_is_decided_in_this_method": false}, "notes_on_the_results": {"notes": ["No hyperfine field is given, since in our tests at Eu and Gd its contact part was 3 to 8 times the whole measured field.", "The remaining notes are on the crystal's structure and ground state.", "The magnetic order is undecided, since the lowest states are too close to rank with confidence."]}, "run_times": {"this_property": ["r²SCAN single point with electric field gradients, 2 runs (24 atoms, spin-polarised): 83 s (360 k-points) and 2.5 min (728 k-points) on 16 vCPUs (AMD EPYC)."]}}